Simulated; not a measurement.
{"formula": "PtAlTe4", "space_group": "C2/m", "property": "plasma frequency and Fermi velocity", "method": {"name": "r²SCAN+rVV10", "program": "The DFT code and BoltzTraP2 26.3.1", "known_error": "In our tests on 28 metals, its plasma frequencies missed the measured ones by 13% in the median and were mostly too high, most of all in the magnets Fe and FeSn, at 1.7 and 2.6 times the measured."}, "notes": ["BoltzTraP2 interpolated the bands from 352 irreducible k-points. The sums over the Fermi surface are at 300 K, without spin–orbit coupling. The plasma frequency is Drude's, unscreened. All electrons are taken to have one mean free path λ, which isn't calculated. Correlations that make electrons heavier are left out."], "structure": {"cell": {"a": 13.124, "b": 4.047, "c": 6.921, "beta": 121.4}, "sites": [["Pt", "2a", 0, 0, 0], ["Al", "2d", 0, 0.5, 0.5], ["Te", "4i", 0.1316, 0, 0.4565], ["Te", "4i", 0.3732, 0, 0.0332]], "relaxed_in": "r²SCAN+rVV10", "starting_structure": "a calculated one from the Alexandria database"}, "values": {"plasma_frequency_eV": 3.1, "rms_fermi_velocity_1e5_m_per_s": 5.06, "resistivity_times_mean_free_path_1e-16_ohm_m2": 27.5, "lowest_plasma_frequency_eV": 2.55, "highest_plasma_frequency_eV": 3.77, "resistivity_times_mean_free_path_along_best_axis_1e-16_ohm_m2": 20.2, "resistivity_times_mean_free_path_along_worst_axis_1e-16_ohm_m2": 37.2}, "ground_state": {"method": "r²SCAN+rVV10", "program": "dft", "energy_above_hull_meV_per_atom": 49, "magnetic_order": "none"}, "notes_on_the_results": {"notes": ["The plasma frequency is 3.77 eV at 10° from a, 2.85 along b and 2.55 at 10° from the normal to the ab plane, with a root mean square of 3.10. On their own k-mesh, these sums have 0.37 states per eV and atom at the Fermi level.", "The resistivity times λ is 20.2 × 10⁻¹⁶ Ω m² at 12° from a, 30.6 along b and 37.2 at 12° from the normal to the ab plane, with a harmonic mean of 27.5."]}, "run_times": {"this_property": ["r²SCAN+rVV10 single point with band energies, 3 runs (6 atoms, 288 k-points): from 9 s (bands at 152 k-points) to 15 s (bands at 320 k-points) on 16 vCPUs (AMD EPYC), summing to 36 s.", "BoltzTraP2, band interpolation and Boltzmann transport, 2 runs (6 atoms, 4 bands): 4 s (152 irreducible k-points) and 4 s (352 irreducible k-points) on 4 vCPUs (AMD EPYC).", "Together these used 10 vCPU-minutes."]}}